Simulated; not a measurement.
{"formula": "CaRu2C2", "space_group": "I4/mmm", "property": "plasma frequency and Fermi velocity", "method": {"name": "r²SCAN", "program": "The DFT code and BoltzTraP2 26.3.1", "known_error": "In our tests on 28 metals, its plasma frequencies missed the measured ones by 13% in the median and were mostly too high, most of all in the magnets Fe and FeSn, at 1.7 and 2.6 times the measured."}, "notes": ["BoltzTraP2 interpolated the bands from 4833 irreducible k-points. The sums over the Fermi surface are at 300 K, without spin–orbit coupling. The plasma frequency is Drude's, unscreened. All electrons are taken to have one mean free path λ, which isn't calculated. Correlations that make electrons heavier are left out."], "caution": "The crystal's structure or ground state is in some doubt; see the notes after the results.", "values": {"plasma_frequency_eV": 3.44, "rms_fermi_velocity_1e5_m_per_s": 4.29, "resistivity_times_mean_free_path_1e-16_ohm_m2": 19.0, "lowest_plasma_frequency_eV": 2.15, "highest_plasma_frequency_eV": 3.92, "resistivity_times_mean_free_path_along_best_axis_1e-16_ohm_m2": 15.0, "resistivity_times_mean_free_path_along_worst_axis_1e-16_ohm_m2": 41.0}, "structure": {"cell": {"a": 3.788, "c": 9.922}, "sites": [["Ca", "2a", 0, 0, 0], ["Ru", "4d", 0, 0.5, 0.25], ["C", "4e", 0, 0, 0.3291]], "relaxed_in": "r²SCAN", "starting_structure": "a guess, made by putting other elements into a structure that a learned potential had relaxed, and scaling its cell"}, "ground_state": {"method": "r²SCAN", "program": "dft", "energy_above_hull_meV_per_atom": 217, "magnetic_order": "none"}, "notes_on_the_results": {"notes": ["The plasma frequency is 3.92 eV in the ab plane and 2.15 along c, with a root mean square of 3.44. On their own k-mesh, these sums have 0.35 states per eV and atom at the Fermi level.", "The resistivity times λ is 15.0 × 10⁻¹⁶ Ω m² in the ab plane and 41.0 along c, with a harmonic mean of 19.0.", "The remaining notes are on the crystal's structure and ground state.", "Another structure of this formula, one from Alexandria in space group Fddd, lies 211 meV per atom below the crystal."]}, "run_times": {"this_property": ["r²SCAN single point with band energies, 6 runs (5 atoms, 800 k-points): from 8 s (bands at 100 k-points) to 13 s (bands at 320 k-points) on 4 vCPUs (AMD EPYC), summing to 68 s.", "r²SCAN single point with band energies, 4 runs (5 atoms, 800 k-points): from 6 s (bands at 625 k-points) to 13 s (bands at 2,416 k-points) on 16 vCPUs (AMD EPYC), summing to 38 s.", "BoltzTraP2, band interpolation and Boltzmann transport, 4 runs (5 atoms): from 5 s (6 bands, 100 irreducible k-points) to 22 s (6 bands, 1,724 irreducible k-points) on 4 vCPUs (AMD EPYC), summing to 41 s.", "BoltzTraP2, band interpolation and Boltzmann transport (5 atoms, 6 bands, 4,833 irreducible k-points): 1.7 min on 32 vCPUs (AMD EPYC).", "Together these used 72 vCPU-minutes."]}}